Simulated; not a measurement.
{"formula": "Mn5SiB2", "space_group": "I4/mcm", "property": "barrier to an atom's migration", "of": {"atom": "Mn", "mechanism": "vacancy", "path": "the easiest"}, "method": {"name": "r²SCAN in a supercell, on paths from nudged elastic bands in the learned potential PET-OMat", "program": "The DFT code, with UPET 0.3.1 and ASE 3.30 for the paths"}, "notes": ["The barrier is the least energy, above the lowest form of one isolated vacancy, at which the hops that were found join into an endless path. The energy to make the vacancy, its binding to other defects, and zero-point motion are left out.", "The supercell has 64 atoms and repeats every 7.9 Å, with the crystal's lattice held. The vacancy is neutral, since the crystal is a metal.", "The potential's own figures and the size corrections come from structures that the learned potential PET-OMat relaxed and DFT didn't. The potential was trained on PBE.", "Only hops between Mn's own sites were tried, though in an alloy a path through another element's may be lower.", "Each energy has its own size correction, for the strain between the defect and its periodic copies, which the potential finds in a cell of 256 atoms.", "An element's sites are numbered in the order in which the structure lists them.", "The search follows a limited number of forms and hops, and can miss a lower path.", "Fixed settings of the search for hops, unless a run says otherwise: BFGS relaxes the defect's forms to 0.015 eV/Å or for 150 steps, whichever comes first. Each hop is first relaxed halfway along, in up to 5 of the roomiest ways past the atoms in between. Only hops that may bear on a barrier, and a few more, get a band, by one of those ways. Another way gets one only if its middle lies below that band's top, so a lower way can be missed. A band starts with 5 to 9 images between its ends, and has springs of 1 eV/Å² and the improved tangent. FIRE moves it to 0.3 eV/Å or for 25 steps, and then, with its top image climbing and looser limits for the others, to 0.04 eV/Å or for 80 steps. A band that passes a resting place is split there. A top image that hasn't settled is then moved on its own, by BFGS. A hop is given up if its ends relax to other places, if over 0.12 eV/Å is left on its top image, or if an atom jumps over 2.2 Å between images. In a larger cell BFGS relaxes each form and saddle to 0.01 eV/Å or for 110 steps, with a saddle kept from moving along its band. Any band still running 120 minutes into the search is stopped, and so is any relaxation at 180 minutes.", "Fixed settings of DFT's correction of a hop: it takes up to 10 quasi-Newton steps, which start from the potential's force constants and move no atom over 0.2 Å. They end once the next is predicted to change the energy by under 0.02 eV, or 0.06 after the last that is allowed, and that change is added. A saddle whose first forces reach 0.15 eV/Å (rms) is also tested by a step off it, if any step is left.", "The remaining notes are on the crystal's structure and ground state.", "r²SCAN can give a metal moments that are too large, or that the real one lacks, and can choose the wrong order."], "caution": "Some of these results are doubtful; see the notes after them.", "values": {"barrier_eV": 2.16, "path_crosses_the_crystal": "in the ab plane", "hops_calculated_in_DFT": [{"between": "Mn1 and Mn2", "length_Å": 2.51, "saddle_above_the_lowest_form_eV": 2.16}], "neighbours_of_the_moving_atom": {"at_the_limiting_saddle": "2 B at 2.00 Å and 1 Si at 2.30 Å", "nearest_other_atom_there": "Mn at 2.46 Å", "nearest_B_there_had_they_not_moved": "1.84 Å", "nearest_B_when_it_is_on_its_lattice_site": "3 at 2.17 Å"}, "size_correction_in_the_barrier_eV": -0.03, "by_the_learned_potential_alone": {"barrier_eV": 2.02, "energies_along_the_limiting_hop_without_size_correction_eV": [0.0, 0.42, 1.42, 2.05, 1.69, 0.74, 0.22], "limiting_hop_bows_by_Å": 0.0}}, "structure": {"cell": {"a": 5.585, "c": 10.398}, "sites": [["Mn", "4c", 0, 0, 0], ["Mn", "16l", 0.1698, 0.6698, 0.1363], ["Si", "4a", 0, 0, 0.25], ["B", "8h", 0.3816, 0.8816, 0]], "relaxed_in": "r²SCAN", "starting_structure": "a calculated one from the Materials Project"}, "ground_state": {"method": "r²SCAN", "program": "dft", "energy_above_hull_meV_per_atom": 28, "magnetic_order": "ferromagnetic"}, "notes_on_the_results": {"notes": ["As the potential relaxes it, without DFT, the vacancy is lowest at Mn1. It is 0.22 eV higher at Mn2.", "The supercell's net moment is 79.9 μB with the vacancy at rest, and 80.2 at the saddle, where the moving Mn has 2.8. Each was started from one pattern of spins, and other states of the spins or orbitals, which weren't searched, could shift the barrier.", "On the potential's vacancy and saddle, r²SCAN found forces of 0.15 eV/Å (rms). Relaxing them in r²SCAN moved atoms by up to 0.07 Å. That took 1 step for the vacancy and 1 step for the saddle.", "Of 6 candidate hops, the potential has a finished band for 4. With no correction for the cell's size, it has the limiting hop's top at 2.05 eV. The lowest hops that this calculation left to the potential are one from Mn2 to Mn2, of 2.68 Å along ⟨110⟩, with its top at 1.06 eV; one from Mn2 to Mn2, of 3.03 Å in the bc plane, at 2.28 eV; one from Mn2 to Mn2, of 2.68 Å, at 2.66 eV. Those with no finished band include one from Mn2 to Mn2, of 2.93 Å in the ab plane, whose roughly relaxed middle lies at 3.39 eV.", "No barrier is given for all three directions, since the lowest path that was found between Mn's own sites needs a hop of 3.03 Å, while Si's lie 2.39 Å from them, so that a cycle of jumps through those, which isn't tried, may be lower.", "For such a defect a potential can be much farther from DFT than for a simple ion in a salt. To the potential this lattice is stretched, with a mean tension of 3.9 GPa, which can shift its own values. PET-OMat takes no spins as input, and learned mostly from parallel ones.", "In the supercell the potential has 2.05 eV for the saddle that limits its own easiest path, and on the same structures, with no atom moved, a second potential, MACE-MPA-0, has 1.68 eV."]}, "run_times": {"this_property": ["The learned potential PET-OMat, relaxations and nudged elastic bands for a vacancy's hops, then single points of the smaller cell in MACE-MPA-0 (63 atoms, at least 4 paths, minima and saddles relaxed again with 255 atoms): 66 s on 16 vCPUs (Intel Xeon).", "The learned potential PET-OMat, finite-difference Hessian to precondition DFT's steps, 2 runs (63 atoms): 42 to 43 s each on 4 vCPUs (AMD EPYC).", "r²SCAN single point, 5 runs (63 atoms, 96 k-points, spin-polarised): 2.3 to 8.6 min each on 16 vCPUs (AMD EPYC), summing to 30 min.", "Together these used 8.3 vCPU-hours."]}}